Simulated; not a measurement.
{"material": "amorphous Si₇₁B₂₀Al₉ oxynitride with 20% N", "family": "silicate glasses and oxynitrides", "design": {"base": "Si", "second": "Al", "second_percent": 9, "third": "B", "third_percent": 20, "fourth": null, "fourth_percent": 0, "nitrogen": 20}, "nominal_atomic_percent": {"Al": 3.35, "B": 7.45, "N": 12.55, "O": 50.22, "Si": 26.43}, "method": "One cell of this glass, which learned potentials quenched from the melt and DFT then relaxed. One cell's values scatter about the glass's. Springs kept the hot anions from pairing. So fast a quench leaves more disorder than a real glass has, and the composition may really crystallise or unmix. VASP then calculated the cells in r²SCAN+rVV10 at one k-point, without spin. A cell counts as relaxed if no force is over 0.15 eV/Å. A learned potential proposes how the ions follow a strain or a field, and directions in which it slides are pinned. That can leave one cell's modulus a fifth too high. The moduli are Voigt's averages, an upper bound. Neighbours are counted within 1.32 times the cation's usual distance to its three nearest anions, and their means are over the cations. The mean bond length averages each kind of bond's median. The formation energy is from the elements' crystals and molecules, whose runs had their own cutoff and k-meshes, with no correction. The electrons' responses are plain r²SCAN's. The spectrum is of independent electrons on a finer mesh, with the empty bands raised by HSE06's shift. Tauc's line is fitted where α is 30,000 to 200,000 per cm, and no gap is given where it ends well below the cells' lowest transitions. The index is at 633 nm, from ε∞ in a finite field, with that spectrum's dispersion.", "check_against_measurements": {"summary": "Against measurements on dense films and bulk glasses of oxides and oxynitrides, this method's mean error, and its root-mean-square error in a change, were: density 1% low and 5% (45 cases); Young's modulus 18% low and 21% (29 cases); index 1% high and 3% (34 cases); dielectric constant κ 3% low and 37% (76 cases); Tauc gap 13% low and 23% (31 cases, and 1 with no value). Over amorphous materials of all sorts, they were 1% high and 2% for 50 bond lengths, and 1% high and 13% for 53 coordination numbers. No formation energy or thermal conductivity was compared.", "properties": {"density": {"bar": "met", "least_change_taken_as_resolved": "12%"}, "Young's modulus": {"bar": "missed, with an error in a change of 21% (23% among films), against a bar of 11% and 64% for predicting no change", "least_change_taken_as_resolved": "26%"}, "refractive index": {"bar": "missed, with an error in a change of 4.1% among films, against a bar of 3.5% and 19% for predicting no change", "least_change_taken_as_resolved": "7%"}, "dielectric constant κ": {"bar": "missed, with an error in a change of 37% (45% among films), against a bar of 15% and 90% for predicting no change", "least_change_taken_as_resolved": "45%"}, "Tauc gap": {"bar": "missed, with an error in a change of 23%, against a bar of 9% and 39% for predicting no change", "least_change_taken_as_resolved": "26%"}, "mean bond length": {"bar": "missed, with an error in a change of 2.7% among films, against a bar of 2% and 22% for predicting no change", "least_change_taken_as_resolved": "4%"}, "mean coordination number": {"bar": "missed, with an error in a change of 13% (15% among films), against a bar of 10% and 69% for predicting no change", "least_change_taken_as_resolved": "17%"}}}, "caution": "Some of these results are doubtful; see the notes after them.", "atoms_in_the_cell": {"Al": 4, "B": 7, "N": 13, "O": 51, "Si": 27}, "density_g_per_cm3": 2.455, "youngs_modulus_gpa": 91.3, "mean_coordination": 3.789, "mean_bond_length_angstrom": 1.63, "formation_energy_ev_per_atom": -2.462, "static_dielectric_constant": 4.986, "refractive_index": 1.606, "tauc_gap_ev": 5.429, "bulk_modulus_gpa": 64.011, "shear_modulus_gpa": 36.165, "electronic_dielectric_constant": 2.539, "hse06_gap_between_levels_at_gamma_ev": 5.226, "failures": [], "structure_from_the_learned_potential": {"cubic_cell_side_angstrom": 10.971, "positions_angstrom": {"Al": [[10.72, 2.719, 9.199], [10.887, 2.805, 1.191], [2.645, 2.951, 10.639], [1.107, 9.411, 1.836]], "B": [[2.084, 4.302, 1.816], [6.889, 0.441, 10.263], [10.635, 5.015, 5.956], [3.994, 7.138, 3.648], [9.527, 5.69, 3.9], [8.497, 4.09, 8.465], [2.372, 6.96, 1.958]], "N": [[3.487, 4.478, 9.951], [6.331, 4.466, 5.585], [7.755, 5.304, 8.43], [1.113, 7.564, 1.616], [3.657, 7.547, 2.25], [8.215, 5.595, 3.228], [2.04, 5.54, 2.309], [9.41, 5.086, 5.189], [10.077, 9.832, 9.497], [1.782, 3.154, 1.263], [7.498, 7.915, 9.74], [10.609, 1.687, 10.608], [10.318, 4.711, 1.5]], "O": [[8.498, 1.917, 5.291], [0.953, 10.869, 7.707], [10.712, 10.085, 3.116], [5.092, 3.72, 3.25], [10.605, 6.412, 3.501], [9.826, 6.792, 9.409], [8.126, 3.024, 7.63], [7.816, 3.563, 1.345], [5.752, 8.447, 0.753], [5.666, 0.128, 10.739], [3.553, 10.448, 5.069], [5.675, 2.12, 1.42], [0.349, 0.6, 5.264], [1.341, 6.155, 9.163], [3.581, 9.815, 0.485], [2.287, 10.135, 2.862], [8.187, 5.87, 0.296], [3.487, 4.032, 5.177], [3.9, 10.627, 8.887], [6.011, 3.692, 10.237], [9.657, 9.547, 5.42], [7.288, 6.574, 6.082], [5.226, 5.261, 8.016], [8.286, 8.916, 7.539], [1.932, 9.029, 9.289], [4.873, 9.915, 2.799], [2.028, 2.223, 6.507], [10.57, 2.179, 7.336], [2.499, 4.738, 7.356], [3.465, 7.81, 4.698], [4.628, 8.2, 9.252], [9.252, 10.69, 0.975], [10.325, 1.728, 2.454], [0.788, 10.412, 0.505], [10.727, 5.62, 7.166], [7.484, 1.63, 10.559], [0.208, 8.163, 7.683], [6.19, 1.519, 4.042], [1.267, 9.087, 5.209], [7.517, 10.549, 9.449], [9.569, 3.986, 9.255], [5.599, 6.195, 10.457], [3.361, 1.438, 10.642], [3.236, 8.774, 7.061], [3.808, 1.353, 3.157], [1.367, 3.414, 9.32], [8.307, 0.203, 3.292], [7.216, 10.548, 5.54], [4.771, 6.076, 3.958], [8.901, 0.37, 7.278], [0.751, 4.301, 5.454]], "Si": [[6.578, 5.448, 7.113], [5.193, 2.157, 2.943], [2.204, 4.813, 8.923], [7.521, 0.825, 4.528], [9.642, 0.296, 2.427], [7.688, 5.4, 4.924], [8.418, 9.264, 9.139], [6.735, 2.807, 0.41], [8.476, 10.017, 6.414], [0.039, 6.684, 8.336], [4.088, 0.062, 10.454], [5.085, 4.899, 9.651], [8.944, 1.905, 6.839], [0.833, 1.16, 6.699], [8.597, 4.973, 1.591], [2.872, 9.045, 5.525], [8.289, 6.389, 9.729], [0.535, 9.493, 8.581], [4.449, 8.934, 1.566], [10.418, 0.013, 10.806], [0.063, 10.04, 4.758], [3.43, 9.108, 8.626], [0.332, 6.04, 2.075], [5.86, 7.777, 10.26], [2.186, 3.817, 6.09], [4.904, 4.584, 4.596], [3.618, 10.75, 3.463]]}}, "structure_relaxed_by_dft": {"cubic_cell_side_angstrom": 10.948, "positions_angstrom": {"Al": [[10.695, 2.722, 9.177], [10.864, 2.8, 1.205], [2.621, 2.952, 10.626], [1.103, 9.394, 1.826]], "B": [[2.089, 4.283, 1.852], [6.875, 0.44, 10.225], [10.611, 4.998, 5.944], [4.007, 7.123, 3.64], [9.516, 5.662, 3.886], [8.468, 4.08, 8.448], [2.373, 6.948, 1.957]], "N": [[3.475, 4.482, 9.951], [6.316, 4.458, 5.585], [7.73, 5.294, 8.41], [1.115, 7.553, 1.602], [3.654, 7.538, 2.248], [8.192, 5.578, 3.218], [2.042, 5.527, 2.336], [9.392, 5.049, 5.172], [10.058, 9.817, 9.47], [1.782, 3.143, 1.286], [7.481, 7.9, 9.725], [10.591, 1.693, 10.592], [10.304, 4.706, 1.518]], "O": [[8.474, 1.904, 5.267], [0.967, 10.849, 7.692], [10.682, 10.048, 3.093], [5.089, 3.72, 3.228], [10.576, 6.425, 3.498], [9.805, 6.788, 9.383], [8.1, 3.016, 7.603], [7.807, 3.553, 1.339], [5.752, 8.451, 0.767], [5.65, 0.131, 10.7], [3.533, 10.436, 5.075], [5.661, 2.107, 1.409], [0.346, 0.586, 5.244], [1.346, 6.16, 9.142], [3.569, 9.804, 0.483], [2.267, 10.12, 2.864], [8.184, 5.857, 0.293], [3.48, 4.029, 5.146], [3.89, 10.605, 8.852], [6.002, 3.684, 10.21], [9.629, 9.509, 5.392], [7.279, 6.57, 6.072], [5.206, 5.287, 8.015], [8.28, 8.879, 7.522], [1.931, 9.007, 9.283], [4.858, 9.913, 2.805], [2.033, 2.217, 6.492], [10.55, 2.177, 7.313], [2.505, 4.723, 7.343], [3.473, 7.789, 4.691], [4.618, 8.178, 9.247], [9.223, 10.658, 0.957], [10.289, 1.714, 2.452], [0.79, 10.395, 0.498], [10.703, 5.591, 7.16], [7.478, 1.624, 10.532], [0.218, 8.15, 7.651], [6.163, 1.51, 4.031], [1.261, 9.046, 5.197], [7.493, 10.527, 9.402], [9.537, 3.975, 9.244], [5.594, 6.184, 10.463], [3.346, 1.447, 10.594], [3.219, 8.729, 7.053], [3.779, 1.367, 3.149], [1.357, 3.424, 9.311], [8.273, 0.181, 3.279], [7.184, 10.512, 5.535], [4.793, 6.068, 3.951], [8.9, 0.36, 7.247], [0.758, 4.296, 5.436]], "Si": [[6.555, 5.445, 7.102], [5.174, 2.153, 2.931], [2.205, 4.815, 8.909], [7.49, 0.807, 4.517], [9.607, 0.279, 2.415], [7.676, 5.386, 4.914], [8.405, 9.243, 9.118], [6.724, 2.799, 0.406], [8.455, 9.979, 6.395], [0.04, 6.675, 8.309], [4.072, 0.068, 10.422], [5.071, 4.899, 9.647], [8.923, 1.898, 6.814], [0.835, 1.154, 6.676], [8.58, 4.966, 1.592], [2.867, 9.016, 5.517], [8.27, 6.376, 9.704], [0.54, 9.472, 8.564], [4.438, 8.928, 1.57], [10.398, 0.022, 10.776], [0.061, 9.999, 4.735], [3.424, 9.081, 8.611], [0.34, 6.04, 2.08], [5.854, 7.767, 10.255], [2.19, 3.809, 6.07], [4.905, 4.574, 4.581], [3.595, 10.74, 3.466]]}}, "notes_on_the_results": {"known_limit": "Over the 6 cells of amorphous Si₇₁B₂₀Al₉ oxynitride with 20% N, 8 of the 45 B atoms have only two neighbours. The learned potential's fast quench often leaves such atoms, so boron's coordination here, and the properties that depend on it, needn't be a real glass's."}, "run_times": ["melt and quench on the learned potential PET-MAD-S 1.6 (with VASP's single points, to correct its pressure), 6 runs (97 to 102 atoms): 5,637 to 6,289 s each on 4 vCPUs (AMD EPYC).", "r²SCAN+rVV10 relaxation in VASP, 6 runs (97 to 102 atoms): 391 to 486 s each on 16 vCPUs (AMD EPYC, Intel Xeon).", "r²SCAN response to a field in VASP, 4 runs (97 to 102 atoms): 910 to 1,574 s each on 16 vCPUs (AMD EPYC, Intel Xeon).", "r²SCAN+rVV10 force constants in VASP, 4 runs (97 to 102 atoms): 367 to 844 s each on 16 vCPUs (AMD EPYC, Intel Xeon).", "r²SCAN+rVV10 elastic constants in VASP, 6 runs (97 to 102 atoms): 549 to 1,140 s each on 16 vCPUs (AMD EPYC, Intel Xeon).", "HSE06 levels in VASP, 4 runs (97 to 102 atoms): 89 to 157 s each on 16 vCPUs (AMD EPYC, Intel Xeon).", "r²SCAN optical spectrum in VASP, 4 runs (97 to 102 atoms): 357 to 604 s each on 16 vCPUs (AMD EPYC, Intel Xeon).", "r²SCAN response to a field in VASP (again, by damped steps, as the Born charges had missed their sum rule), 2 runs (97 to 102 atoms): 844 to 2,938 s each on 16 vCPUs (AMD EPYC, Intel Xeon)."]}